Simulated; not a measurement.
{"reaction": "Nb(NtBu)H3 → Nb(NtBu)H2 + H", "what": "Loss of H from (tert-butylimido)trihydridoniobium as a radical, in the gas", "ligands": {"NtBu": "tert-butylimido"}, "about": "Each species is calculated as one uncharged molecule in vacuum, in its lowest form found, whatever its form in a real solid, liquid or vapour. Molecules are chosen to fill series, and some have never been made.", "series": ["Loss of H from M(NtBu)H3 as a radical, in the gas", "Loss of X from Nb(NtBu)X3 as a radical, in the gas"], "method": {"program": "The DFT code, in Gaussian basis sets, with all electrons and scalar relativity (X2C).", "structures": "Shapes, conformers and spins were searched with the learned potential OrbMol-v2. The lowest few of each spin were then relaxed in PBE0-D3(BJ), which also gave the harmonic vibrations. That used x2c-TZVPPall on C and H, and the energies' basis on other atoms.", "energies": "Single points on those structures, each with a search for lower electronic states, in x2c-TZVPPall (quadruple zeta from K on) with added diffuse functions, and with no counterpoise correction. Open shells are unrestricted, and so is a singlet where that lowers it. Each species has the spin that is lowest in ωB97M-V, which is the main method. ωB97M(2) is a double hybrid. Its second-order term can fail badly for a partly filled d shell, above all in the first row.", "CCSD(T)": "On restricted Hartree–Fock orbitals, in x2c-TZVPPall, plus MP2's change on going to x2c-QZVPPall with added diffuse functions. Hf to Hg instead have cc-pwCVTZ-PP and cc-pwCVQZ-PP, with core potentials. The valence is correlated, with any shells just under it, and the rest is frozen. It isn't extrapolated to a complete basis.", "thermal_terms": "An ideal gas at 1 bar, of rigid rotors with PBE0-D3(BJ)'s unscaled harmonic vibrations. The entropy of modes under about 100 cm⁻¹ is damped by Grimme's formula. Only one conformer counts, so entropies and free energies of floppy molecules are rough. All the methods share these terms, and the spin–orbit shift.", "charges_and_bond_orders": "Intrinsic charges and spin populations come from the DFT code's own form of intrinsic atomic orbitals, and bond orders are Wiberg–Mayer indices in similar orbitals.", "spin_orbit_coupling": "Its shift is that of self-consistent two-component PBE0, in a triple-zeta basis with spin–orbit core potentials on heavy atoms. A light degenerate radical has its first-order lowering instead, and a free F, Cl or Br atom has its hydride's shift plus that lowering (an atom's from the DFT code's built-in PBE atom)."}, "check_against_measurements": "This reaction counts as unchecked, as the check had too few cases like it. On 30 measured transition metals' bond enthalpies (nearly all to F, Cl or methyl, and none of them to Zr or Hf), ωB97M-V is off by a mean of 18 kJ/mol (4.8%), and passes the marks that were set beforehand.", "check_of_the_search": "Of 139 random reactions that were searched again, with 2.5 times the effort and other random starts, 0 of 263 species and 2 of 32 saddles came out over 4 kJ/mol lower. The largest fall in a barrier was 41 kJ/mol (13%). The reaction enthalpies moved by a mean of 0.1 kJ/mol (0.04%). That leaves out 1 whose repeat hadn't ended.", "products_less_reactants": {"enthalpy_at_298_K_kJ_per_mol": {"ωB97M-V": 298.3, "PBE0-D3(BJ)": 287.4, "r²SCAN-D4": 293.1, "ωB97M(2)": 301.5, "CCSD(T)": 303.4}, "agreement": "The 5 values agree on its sign. They span 16 kJ/mol, or 5% of ωB97M-V's.", "its_parts_kJ_per_mol": {"ωB97M-V electronic energy": 312.9, "spin–orbit shift": -0.1, "PBE0-D3(BJ) zero-point energy": -20.2, "heating to 298 K": 5.7}, "PBE0-D3(BJ)_entropy_at_298_K_J_per_mol_K": 127, "ωB97M-V_Gibbs_energy_at_1_bar_kJ_per_mol": {"298 K": 261, "500 K": 234, "700 K": 207}, "D3(BJ)_dispersion's_part_of_PBE0's_value_kJ_per_mol": 2.1}, "the_broken_bond_in_PBE0-D3(BJ)": {"ligand": "H", "distances_Å": {"Nb–H": 1.78}, "bond_order": 0.89, "relaxed_force_constant_N_per_m": 180, "ligand's_intrinsic_charge_e": -0.29, "ligand's_Bader_charge_e": -0.48, "electronic_energy_to_part_the_unrelaxed_fragments_kJ_per_mol": 303, "their_relaxation_afterwards_kJ_per_mol": {"the rest": -1, "the ligand": 0}}, "ceilings_on_the_rate": {"method": "A rough ceiling, as no path was searched: the equilibrium constant, times the rate at which the two products would rejoin if every collision of hard spheres 5 Å across did so, and at most kT/h. A barrier to rejoining, a change of spin or the need to line up makes the real rate lower, perhaps by powers of ten. It's the forward rate alone, in the high-pressure limit, so a small molecule at a reactor's pressure can be far slower, and a surface far faster. The rates aren't checked against measurements, and an error of 10 kJ/mol changes one 8-fold at 300 °C. The methods share their entropies, whose error can be tenfold too, and isn't in the spread.", "200 °C": {"log10_of_the_rate_per_s": {"ωB97M-V": -15.7, "PBE0-D3(BJ)": -14.5, "r²SCAN-D4": -15.1, "ωB97M(2)": -16.0, "CCSD(T)": -16.2}, "spread_across_methods_in_powers_of_ten": 1.8, "in_ωB97M-V": {"set_by": "the products' parting", "ΔH_kJ_per_mol": 300, "log10_of_the_prefactor_of_exp(−ΔH/RT)_per_s": 17.5}}, "300 °C": {"log10_of_the_rate_per_s": {"ωB97M-V": -9.9, "PBE0-D3(BJ)": -8.9, "r²SCAN-D4": -9.4, "ωB97M(2)": -10.2, "CCSD(T)": -10.4}, "spread_across_methods_in_powers_of_ten": 1.5, "in_ωB97M-V": {"set_by": "the products' parting", "ΔH_kJ_per_mol": 301, "log10_of_the_prefactor_of_exp(−ΔH/RT)_per_s": 17.5}}, "400 °C": {"log10_of_the_rate_per_s": {"ωB97M-V": -5.9, "PBE0-D3(BJ)": -5.0, "r²SCAN-D4": -5.5, "ωB97M(2)": -6.1, "CCSD(T)": -6.3}, "spread_across_methods_in_powers_of_ten": 1.2, "in_ωB97M-V": {"set_by": "the products' parting", "ΔH_kJ_per_mol": 302, "log10_of_the_prefactor_of_exp(−ΔH/RT)_per_s": 17.5}}}, "species": [{"species": "Nb(NtBu)H3", "name": "(tert-butylimido)trihydridoniobium", "formula": "C4H12NNb", "spin": "singlet", "starts_relaxed": {"by the learned potential": 24, "by DFT, until clearly higher": 2}, "in_PBE0-D3(BJ)": {"bonds_to_the_centre": [{"ligand": "NtBu", "count": 1, "distances_Å": {"Nb–N": 1.713}, "bond_order": 2.37, "relaxed_force_constant_N_per_m": 785, "ligand's_intrinsic_charge_e": -0.15}, {"ligand": "H", "count": 3, "distances_Å": {"Nb–H": 1.78}, "bond_order": 0.89, "relaxed_force_constant_N_per_m": 180, "ligand's_intrinsic_charge_e": -0.29}], "angles_degrees": {"H–Nb–H": [117], "H–Nb–N": [100]}, "centre's_charge_e": {"intrinsic": 1.02, "Bader": 2.06}, "dipole_moment_D": 0.61, "highest_filled_level_eV": -7.9, "orbital_gap_eV": 6.01, "zero_point_energy_kJ_per_mol": 383.0, "entropy_at_298_K_J_per_mol_K": 382, "strongest_harmonic_infrared_bands_[cm⁻¹,km/mol]": [[655, 140], [736, 154], [1321, 300], [1762, 820], [1788, 202]], "atoms_Å": "Nb 0.000 0.000 0.000; C -1.721 -3.418 0.827; C -2.270 -1.995 0.890; C -3.449 -1.835 -0.067; C -2.688 -1.645 2.316; N -1.232 -1.088 0.485; H -2.490 -4.131 1.132; H -0.863 -3.524 1.492; H -1.405 -3.661 -0.188; H -3.142 -2.061 -1.089; H -3.828 -0.813 -0.037; H -4.256 -2.514 0.214; H -3.055 -0.619 2.364; H -3.482 -2.317 2.650; H -1.841 -1.743 2.996; H 0.036 -0.352 -1.745; H 1.348 -0.615 0.986; H -0.747 1.534 0.505"}}, {"species": "Nb(NtBu)H2", "name": "(tert-butylimido)dihydridoniobium", "formula": "C4H11NNb", "spin": "doublet", "⟨S²⟩_in_ωB97M-V": 0.757, "starts_relaxed": {"by the learned potential": 32, "by DFT, until clearly higher": 2}, "in_PBE0-D3(BJ)": {"bonds_to_the_centre": [{"ligand": "NtBu", "count": 1, "distances_Å": {"Nb–N": 1.72}, "bond_order": 2.37, "relaxed_force_constant_N_per_m": 758, "ligand's_intrinsic_charge_e": -0.19}, {"ligand": "H", "count": 2, "distances_Å": {"Nb–H": 1.784}, "bond_order": 0.88, "relaxed_force_constant_N_per_m": 172, "ligand's_intrinsic_charge_e": -0.3}], "angles_degrees": {"H–Nb–H": [117], "H–Nb–N": [100]}, "centre's_charge_e": {"intrinsic": 0.78, "Bader": 1.66}, "centre's_intrinsic_spin_population": 1.18, "dipole_moment_D": 2.18, "highest_filled_level_eV": -5.4, "orbital_gap_eV": 3.62, "zero_point_energy_kJ_per_mol": 362.8, "entropy_at_298_K_J_per_mol_K": 394, "strongest_harmonic_infrared_bands_[cm⁻¹,km/mol]": [[561, 98], [679, 91], [1316, 304], [1732, 443], [1748, 236]], "atoms_Å": "Nb 0.000 0.000 0.000; C -3.833 -0.200 0.454; C -2.811 -1.333 0.520; C -3.100 -2.372 -0.561; C -2.828 -1.983 1.901; N -1.505 -0.781 0.288; H -3.612 0.553 1.211; H -3.805 0.279 -0.525; H -4.839 -0.588 0.627; H -3.067 -1.911 -1.549; H -2.361 -3.173 -0.528; H -4.091 -2.807 -0.412; H -2.086 -2.781 1.956; H -2.599 -1.244 2.671; H -3.812 -2.409 2.107; H -0.302 0.681 -1.621; H 0.022 1.156 1.359"}}, {"species": "H", "name": "hydrogen atom", "formula": "H", "smiles": "[H]", "spin": "doublet", "⟨S²⟩_in_ωB97M-V": 0.75}], "run_times": ["search over shapes, conformers and spins, with the learned potential OrbMol-v2, 2 runs (17 to 18 atoms): 95 to 122 s each on 4 vCPUs (AMD EPYC).", "PBE0-D3(BJ) relaxations and vibrations, in the DFT code, 2 runs (17 to 18 atoms): 215 to 452 s each on 8 vCPUs (AMD EPYC).", "single points in four functionals, with PBE0's charges and bond orders, in the DFT code, 2 runs (17 to 18 atoms): 125 to 202 s each on 8 vCPUs (AMD EPYC).", "PBE0-D3(BJ) relaxations and vibrations, in the DFT code (1 atoms): 4 s on 4 vCPUs (Intel Xeon).", "single points in four functionals, with PBE0's charges and bond orders, in the DFT code (1 atoms): 7 s on 4 vCPUs (Intel Xeon).", "PBE0 single points without and with spin–orbit coupling, in the DFT code, 3 runs (1 to 18 atoms): 3 to 139 s each on 4 vCPUs (AMD EPYC).", "CCSD(T) in a triple-zeta basis, and MP2 in a quadruple-zeta one, in the DFT code (18 atoms): 294 s on 16 vCPUs (AMD EPYC).", "CCSD(T) in a triple-zeta basis, and MP2 in a quadruple-zeta one, in the DFT code, in which at least one calculation stopped for want of memory (17 atoms): 313 s on 16 vCPUs (AMD EPYC).", "CCSD(T) in a triple-zeta basis, and MP2 in a quadruple-zeta one, in the DFT code (17 atoms): 705 s on 32 vCPUs (AMD EPYC).", "CCSD(T) in a triple-zeta basis, and MP2 in a quadruple-zeta one, in the DFT code (1 atoms): 2 s on 4 vCPUs (AMD EPYC).", "PBE0-D3(BJ) single points of the two unrelaxed fragments, in the DFT code (17 atoms): 21 s on 4 vCPUs (AMD EPYC)."]}